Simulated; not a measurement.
{"formula": "SrBiO2Br", "space_group": "Cmcm", "property": "point defect", "of": {"defect": "Br on O's site"}, "method": {"name": "HSE06 supercell at one k-point, with the atoms held where r²SCAN left them after a search in PBEsol, and corrected for its size", "program": "VASP 6.6.1, with our DFT code for the band gap and the permittivities, and pydefect 0.10.1 for the correction"}, "notes": ["Charges from +1 to −3 were calculated, in a supercell of 60 atoms whose images lie 11.3 Å apart. There, at one mean-value k-point, away from Γ, VASP relaxed 20 defect structures with PBEsol, and then, with r²SCAN, the best at each charge that the defect held. A relaxation stops, often at its first step in the second functional, once it is predicted to gain under 4 meV more in the first or 8 meV in the second, and that gain is counted. One that runs out of steps may have up to 50 meV left. The size correction (after Kumagai and Oba) uses a static permittivity of 9.1 to 16.6 by axis.", "In such a compound of Bi, HSE06's gap may be too wide as well as too narrow, and the levels' depths err with it.", "The remaining notes are on the crystal's structure and ground state.", "With spin–orbit coupling a gap in r²SCAN is usually too narrow, so it needn't be nearer the real one than the gap without."], "caution": "Some of these results are doubtful; see the notes after them.", "values": {"host_band_gap_eV": 4.25, "stable_charges": [1, -1], "further_charges_may_be_stable": true, "transition_levels": [{"charges": "+1/-1", "above_valence_band_eV": 3.0, "below_conduction_band_eV": 1.26}]}, "structure": {"cell": {"a": 5.8, "b": 12.925, "c": 5.674}, "sites": [["Sr", "4c", 0, 0.1029, 0.25], ["Bi", "4c", 0, 0.4217, 0.25], ["O", "8e", 0.268, 0, 0], ["Br", "4c", 0, 0.7555, 0.25]], "relaxed_in": "r²SCAN", "starting_structure": "a measured one from the Crystallography Open Database"}, "ground_state": {"method": "r²SCAN", "program": "our DFT code", "energy_above_hull_meV_per_atom": 0, "magnetic_order": "none"}, "notes_on_the_results": {"notes": ["VASP then ran HSE06 on five of the defect's structures and on the perfect cell, with the atoms held. Those are the states that were stable in r²SCAN or might become so, and the hybrid hasn't tested any other charge. The valence-band top is the perfect cell's highest level, moved by r²SCAN's step from its k-point to the true top, and the gap of 4.3 eV is HSE06's by our DFT code. These values leave out spin–orbit coupling, which narrows the ground state's gap by 0.23 eV.", "The study in r²SCAN has these doubts. A charge more negative than −1 would be unusual for this defect, and isn't counted. Its last electrons may be trapped on the host's atoms beside it. By this method an electron also traps itself in the perfect crystal, by 0.17 eV, so no more than the rest of its depth binds it to the defect. Whether a charge more negative than −1 is stable isn't known, since that turns on an energy that this method can't give. The hybrid ran only on its structures, so a level beside a charge of −2 isn't settled here either.", "As the Fermi level rises through the gap, the defect's charge seems to go from +1 to −1, then −2. (+1/−1) lies 3.00 eV above the valence-band top and 1.26 eV below the conduction-band bottom. It takes more than one electron at once (negative U), and there the charge 0 lies 0.39 eV higher. (−1/−2) isn't settled, and came out 4.11 eV above the valence-band top and 0.14 eV below the conduction-band bottom.", "Counting from the valence-band top, the study from r²SCAN's energies, in the same gap, has (+1/0) at 2.98 eV; (0/−1) at 3.15 eV; (−1/−2) at 4.12 eV. That study's energy at a charge of 0 isn't plain r²SCAN's, whose self-interaction tends to spread a carrier. The trapped electron's energy is taken from its orbital, as calculated in the same structure without that carrier. Not all of that study's levels are settled.", "At a charge of +1, it has 2 Bi at 2.76 Å, 2 Sr at 2.78 Å and 4 O at 2.84 to 3.02 Å, where O had 2 Bi at 2.20 Å, 2 Sr at 2.49 Å and 3 O at 2.69 to 2.84 Å, and lies 0.3 Å off the site. At a charge of −1, it has 2 Sr at 2.91 to 2.99 Å, 2 Br at 3.05 to 3.13 Å, 2 Bi at 3.06 to 3.18 Å and 1 O at 3.44 Å, where O had 2 Bi at 2.20 Å and 2 Sr at 2.49 Å (of which 1 Sr is now 4.90 Å away and 1 Bi is now 4.61 Å away), and lies 3.1 Å off the site, and one Br atom has moved 1.3 Å away from the defect's site. At a charge of −2, with one unpaired electron and 68% of the atoms' spin on two Bi, it has 2 Sr at 2.89 to 2.99 Å, 2 Br at 3.05 to 3.15 Å, 2 Bi at 3.13 to 3.17 Å and 1 O at 3.46 Å, where O had 2 Bi at 2.20 Å and 2 Sr at 2.49 Å (of which 1 Sr is now 4.84 Å away and 1 Bi is now 4.51 Å away), and lies 3.1 Å off the site, and one Br atom has moved 1.3 Å away from the defect's site.", "With self-interaction taken out, the study in r²SCAN traps an electron 1.28 eV from the conduction-band bottom, at a charge of 0. Methods can differ by half an eV or more on such a carrier, even on one structure.", "At a charge of −3 at least one starting structure didn't settle, or rearranged the whole cell, and is left out. That near the conduction-band bottom, and at so high a charge, (−1/−2) may not lie in the gap at all, given the error of the correction for the cell's size.", "At a charge of −1 and −2 it has moved so far that it is really an interstitial beside a vacancy. Only the nearest neighbours are listed, so longer bonds may be left out.", "The remaining notes are on the crystal's structure and ground state.", "Without spin–orbit coupling, a wide gap in r²SCAN of an oxide of Bi is typically within about 10% of the measured edge of absorption."], "on_the_method": {"known_error": "This sort of defect wasn't checked systematically, but donors' levels deeper than 0.1 eV were 0.3 eV from measured ones on average, and anion vacancies' 0.5 eV."}}, "run_times": {"this_property": ["Our DFT code, r²SCAN single point (10 atoms, 48 k-points): 7 s on 4 vCPUs (AMD EPYC).", "Our DFT code, HSE06 single point with band energies (10 atoms, 36 k-points, bands at 2 k-points): 43 s on 16 vCPUs (Intel Xeon).", "Our DFT code, r²SCAN single point with band energies (10 atoms, 90 k-points, bands at 4 k-points): 9 s on 4 vCPUs (Intel Xeon).", "Our DFT code, r²SCAN DFPT Γ-point phonons, permittivity and Born charges with their ground state (10 atoms, 48 k-points, further k-points of its own for the field's response): 22 s on 16 vCPUs (AMD EPYC).", "pydefect, finite-size charge corrections, 32 runs: 1 to 3 s each on 4 vCPUs (AMD EPYC), summing to 63 s.", "Its runs, timed or not, include those on the perfect crystal, and the semilocal search for the defect's structures."]}}